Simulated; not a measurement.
{"formula": "V3W2O12", "space_group": "Pbcn", "property": "electric field gradients and quadrupole couplings", "method": {"name": "r²SCAN+U (U = 1 eV on V and 3 eV on W)", "program": "dft", "known_error": "In our tests on 74 crystals, none a known magnet or with a U, 83 quadrupole couplings lay typically 10% from the measured ones, but small ones can be far off, and in four salts with nearly degenerate d orbitals Fe's Mössbauer splittings were mostly 1.6 to 3 times too large."}, "notes": ["The gradients are for atoms at rest. Vzz is the tensor's principal value of largest size. A coupling is the size of eQVzz/h, for the isotope's tabulated quadrupole moment Q (Stone, IAEA, INDC(NDS)-0833, 2021). A site's number counts its element's sites in the structure's order.", "Spin–orbit coupling is left out, which can move the gradients at and beside W. In our tests it moved some heavy elements' by next to nothing, and Bi's in Bi₂Se₃ by over half.", "We haven't compared a gradient at W with measurement, so the known error doesn't cover it.", "The gradients are those of the magnetic state, whose order, uneven filling of the orbitals or slight distortion can give a site a gradient or an asymmetry that the structure's symmetry forbids. Where it makes a site's atoms differ, the largest is given. An NQR line leaves out the hyperfine field of that order, which would split it.", "The remaining notes are on the crystal's structure and ground state.", "The magnetic orders were compared without spin–orbit coupling, which is strong on W, and can change which is lowest.", "r²SCAN+U can choose the wrong magnetic order, or give one to a crystal that really has none.", "A U can give moments to a compound with one d electron that really has none, as it does the metal SrVO₃, and VO₂, whose ions really pair."], "caution": "Some of these results are doubtful; see the notes after them.", "structure": {"cell": {"a": 12.837, "b": 9.159, "c": 9.223}, "sites": [["V", "4c", 0, 0.0274, 0.25], ["V", "8d", 0.1426, 0.3898, 0.6121], ["W", "8d", 0.1187, 0.2508, 0.9689], ["O", "8d", 0.0242, 0.3167, 0.561], ["O", "8d", 0.0692, 0.1373, 0.1325], ["O", "8d", 0.0846, 0.0816, 0.846], ["O", "8d", 0.1401, 0.421, 0.0828], ["O", "8d", 0.1615, 0.3499, 0.7955], ["O", "8d", 0.2449, 0.3161, 0.5077]], "relaxed_in": "r²SCAN+U (U = 1 eV on V and 3 eV on W)", "starting_structure": "a calculated one from the Alexandria database"}, "values": {"sites": {"V1": {"Vzz_1e21_V_per_m2": 1.47, "asymmetry": 0.38, "Vzz_axis": "at 46° to its shortest bond (to O)", "isotope": "51V", "quadrupole_coupling_size_MHz": 1.85, "highest_NQR_line_MHz": 0.391}, "V2": {"Vzz_1e21_V_per_m2": -1.03, "asymmetry": 0.86, "Vzz_axis": "at 58° to its shortest bond (to O)", "isotope": "51V", "quadrupole_coupling_size_MHz": 1.29, "highest_NQR_line_MHz": 0.256}, "W": {"Vzz_1e21_V_per_m2": 3.4, "asymmetry": 0.61}, "O1": {"Vzz_1e21_V_per_m2": 3.44, "asymmetry": 0.02, "isotope": "17O", "quadrupole_coupling_size_MHz": 2.13, "highest_NQR_line_MHz": 0.639}, "O2": {"Vzz_1e21_V_per_m2": 3.87, "asymmetry": 0.13, "isotope": "17O", "quadrupole_coupling_size_MHz": 2.4, "highest_NQR_line_MHz": 0.717}, "O3": {"Vzz_1e21_V_per_m2": 3.6, "asymmetry": 0.11, "isotope": "17O", "quadrupole_coupling_size_MHz": 2.23, "highest_NQR_line_MHz": 0.667}, "O4": {"Vzz_1e21_V_per_m2": 3.24, "asymmetry": 0.22, "isotope": "17O", "quadrupole_coupling_size_MHz": 2.01, "highest_NQR_line_MHz": 0.597}, "O5": {"Vzz_1e21_V_per_m2": 3.1, "asymmetry": 0.22, "isotope": "17O", "quadrupole_coupling_size_MHz": 1.92, "highest_NQR_line_MHz": 0.57}, "O6": {"Vzz_1e21_V_per_m2": 3.02, "asymmetry": 0.15, "isotope": "17O", "quadrupole_coupling_size_MHz": 1.87, "highest_NQR_line_MHz": 0.557}}}, "ground_state": {"method": "r²SCAN+U", "program": "dft", "energy_above_hull_meV_per_atom": 85, "magnetic_order": "ferromagnetic"}, "notes_on_the_results": {"notes": ["By Löwdin's projections, V1's d orbitals hold 3.22 electrons, and dxy + dx²−y² − (dxz + dyz)/2 − dz² is +0.07, with z along the axis of Vzz; V2's d orbitals hold 3.23 electrons, and dxy + dx²−y² − (dxz + dyz)/2 − dz² is −0.02, with z along the axis of Vzz. These counts move charge from anions to cations, so they compare only between sites with like neighbours, and to about 0.03 electron. A positive imbalance makes Vzz more positive, but uneven p orbitals, which aren't counted, often outweigh it.", "At W, O1, O2, O3, O4, O5 and O6, a coarser mesh of k-points may change the gradient by up to a quarter, or by 0.04 × 10²¹ V/m² where it is small.", "Where the asymmetry is near 1, Vzz's sign and axis say little.", "The remaining notes are on the crystal's structure and ground state.", "The crystal's relaxation began in space group P2_1/c with 68 atoms in the primitive cell, and ended within 0.03 Å of the higher symmetry of space group Pbcn.", "The electrons with a U may settle in several states, and this is the lowest that a search found in this cell.", "The crystal comes out as a metal with its U, which suits insulators: a U favours moments, and an order of charges or orbitals that would open a gap can be missed."]}, "run_times": {"this_property": ["r²SCAN+U single point with electric field gradients, 2 runs (68 atoms, spin-polarised): 7.5 min (60 k-points) and 17 min (96 k-points) on 16 vCPUs (AMD EPYC).", "r²SCAN+U single point (68 atoms, 100 k-points, spin-polarised): 5.8 min on 32 vCPUs (AMD EPYC).", "Together these used 9.7 vCPU-hours."]}}